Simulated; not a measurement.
{"formula": "AgHgCl", "space_group": "Pmn2_1", "property": "effective masses", "method": {"name": "r²SCAN+rVV10 without spin–orbit coupling or phonons, as the bare bands' conductivity masses, averaged over each edge's carriers at 300 K", "program": "The DFT code and BoltzTraP2 26.3.1", "known_error": "In our tests against HSE06 with spin–orbit coupling, r²SCAN's mean masses were 8% off for the electrons of 12 semiconductors and 13% off for the holes of nine, which were mostly too light."}, "notes": ["A carrier's mass is the harmonic mean over directions.", "The distance to the next band is the least at one k-point, among the states within 0.1 eV of the edge.", "Spin–orbit coupling on its heavy atoms can change the masses markedly.", "Coordinates of k are in the reciprocal axes of the conventional cell.", "The remaining notes are on the crystal's structure and ground state.", "r²SCAN+rVV10 puts Cu's and Ag's filled d levels too high, so such a compound's gap is typically 1 to 2 eV too narrow, and can close."], "values": {"electron_mass_mₑ": 0.23, "electron_masses_by_direction_mₑ": {"along a": 0.16, "along c": 0.22, "along b": 0.53}, "electron_density_of_states_mass_mₑ": 0.81, "effective_density_of_conduction_states_at_300_K_per_cm3": 1.8e+19, "conduction_bottom_at": "zone-boundary point k = (0.5, 0, 0.5)", "distance_to_the_next_conduction_band_eV": 0.0, "hole_mass_mₑ": 0.24, "hole_masses_by_direction_mₑ": {"along a": 0.16, "along c": 0.22, "along b": 0.7}, "hole_density_of_states_mass_mₑ": 0.44, "effective_density_of_valence_states_at_300_K_per_cm3": 7.2e+18, "valence_top_at": "near k = (0.34, 0, 0)", "distance_to_the_next_valence_band_eV": 1.36}, "structure": {"cell": {"a": 3.612, "b": 6.993, "c": 5.574}, "sites": [["Ag", "2a", 0, 0.2143, 0], ["Hg", "2a", 0, 0.5735, 0.2211], ["Cl", "2a", 0, 0.877, 0.8244]], "relaxed_in": "r²SCAN+rVV10", "starting_structure": "a calculated one from the Alexandria database"}, "ground_state": {"method": "r²SCAN+rVV10", "program": "dft", "energy_above_hull_meV_per_atom": 57, "magnetic_order": "none"}, "notes_on_the_results": {"notes": ["Two bands meet at the conduction bottom, to within 5 meV."]}, "run_times": {"this_property": ["r²SCAN+rVV10 single point with band energies, 2 runs (6 atoms, 144 k-points): 12 s (bands at 1 k-point) and 22 s (bands at 81 k-points) on 4 vCPUs (Intel Xeon).", "r²SCAN+rVV10 single point with band energies, 5 runs (6 atoms, 144 k-points): from 6 s (bands at 247 k-points) to 10 s (bands at 320 k-points) on 16 vCPUs, summing to 35 s.", "BoltzTraP2, band interpolation and Boltzmann transport (6 atoms, 3 bands, 742 irreducible k-points): 47 s on 4 vCPUs (AMD EPYC).", "Together these used 15 vCPU-minutes."]}}